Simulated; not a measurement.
{"material": "amorphous SiO₂ on 4H-SiC", "family": "amorphous insulators on GaN and silicon carbide", "design": {"channel": "4H-SiC", "host": "Si", "guest": null, "share": 0.5, "nitrogen": 0}, "what": "one periodic stack of amorphous SiO₂ and 4H-SiC(0001), with two interfaces", "formula": "C120H24O84Si156", "method": "Quenched from the melt with the learned potential PET-MAD, and partly relaxed in r²SCAN with the channel's inner planes held. The barriers use this stack's line-up, HSE06 edges for the channel, and dielectric-dependent PBE0 edges for the vibrating glass. The channel is two mirrored halves, whose backs are capped with hydrogen and face each other across a gap.", "check_against_measurements": {"summary": "Barriers for holes were compared with 18 photoemission values from three groups, mostly of simple oxides on GaN. A change of insulator within one group's values was 0.63 eV off, against 1.03 eV for predicting no change, but among the metal oxides alone it was hardly better than predicting no change. Barriers for electrons failed the same check (1.6 eV off, no better than no change), and oxynitrides, the interface's own dipole and the other properties are unchecked.", "properties": {"barrier for holes": {"bar": "missed, with an error in a change of 0.63 eV, where 0.5 was allowed and predicting no change gives 1.03", "least_change_taken_as_resolved": "0.65 eV"}}, "failed": {"barrier for electrons": "an error in a change of 1.63 eV, against a bar of 0.50 and 1.60 for predicting no change"}}, "caveats": ["The hybrid's gaps of these glasses can miss those of real films by about 2 eV either way. Silica's is 9.9 eV against a measured 8.9 (Afanas'ev and Stesmans, 2000), and MgO's barriers on GaN are 2.3 eV for holes and 0.1 for electrons, against a measured 1.2 and 2.8 (Supardan and colleagues, 2019)."], "caution": "Some of these results are doubtful; see the notes after them.", "against_photoemission": "In this design's mean, the insulator's conduction edge over the channel's valence edge is 0.31 eV above one group's measured value, and the barrier for holes is 0.62 eV above one group's measured value.", "quench_ps": 13.8, "barriers_ev": {"electrons": 3.476, "holes": 3.216}, "r2scan_gap_at_one_k_point_ev": 2.118, "largest_force_left_ev_angstrom": 0.087, "structure_from_learned_potential": {"lattice_angstrom": [[9.228, 5.328, 0.0], [-9.228, 5.328, 0.0], [0.0, 0.0, 45.982]], "sites_fractional": [["Si", 0.9909, 0.4927, 0.5971], ["Si", 0.1731, 0.831, 0.5937], ["Si", 0.0061, 0.0014, 0.5926], ["Si", 0.173, 0.3421, 0.5929], ["Si", 0.3371, 0.6687, 0.5949], ["Si", 0.3309, 0.1662, 0.5943], ["Si", 0.5007, 0.5008, 0.596], ["Si", 0.6745, 0.8329, 0.6012], ["Si", 0.5064, 0.0068, 0.6], ["Si", 0.667, 0.3403, 0.5937], ["Si", 0.8493, 0.6755, 0.5967], ["Si", 0.8502, 0.1693, 0.5988], ["C", 0.1647, 0.6597, 0.5824], ["C", 0.3402, 0.0016, 0.5827], ["C", 0.1688, 0.1717, 0.5805], ["C", 0.3407, 0.506, 0.58], ["C", 0.508, 0.8394, 0.5855], ["C", 0.4975, 0.3332, 0.5816], ["C", 0.674, 0.6686, 0.5852], ["C", 0.8342, 0.9979, 0.5836], ["C", 0.6757, 0.1707, 0.5855], ["C", 0.8361, 0.5049, 0.5814], ["C", 0.0085, 0.8362, 0.5803], ["C", 0.0018, 0.3351, 0.582], ["Si", 0.1655, 0.6642, 0.5412], ["Si", 0.3353, 0.0003, 0.5413], ["Si", 0.1671, 0.1676, 0.5402], ["Si", 0.3347, 0.5011, 0.5402], ["Si", 0.5025, 0.8352, 0.5426], ["Si", 0.4991, 0.3336, 0.5408], ["Si", 0.668, 0.6676, 0.5424], ["Si", 0.832, 0.9992, 0.5418], ["Si", 0.6685, 0.1666, 0.5425], ["Si", 0.8343, 0.5015, 0.5409], ["Si", 0.001, 0.8332, 0.5403], ["Si", 0.9994, 0.3336, 0.5411], ["C", 0.1667, 0.5, 0.5276], ["C", 0.3333, 0.8333, 0.5276], ["C", 0.1667, 1.0, 0.5276], ["C", 0.3333, 0.3333, 0.5276], ["C", 0.5, 0.6667, 0.5276], ["C", 0.5, 0.1667, 0.5276], ["C", 0.6667, 0.5, 0.5276], ["C", 0.8333, 0.8333, 0.5276], ["C", 0.6667, 1.0, 0.5276], ["C", 0.8333, 0.3333, 0.5276], ["C", 0.0, 0.6667, 0.5276], ["C", 0.0, 0.1667, 0.5276], ["Si", 0.1667, 0.5, 0.4865], ["Si", 0.3333, 0.8333, 0.4865], ["Si", 0.1667, 1.0, 0.4865], ["Si", 0.3333, 0.3333, 0.4865], ["Si", 0.5, 0.6667, 0.4865], ["Si", 0.5, 0.1667, 0.4865], ["Si", 0.6667, 0.5, 0.4865], ["Si", 0.8333, 0.8333, 0.4865], ["Si", 0.6667, 1.0, 0.4865], ["Si", 0.8333, 0.3333, 0.4865], ["Si", 0.0, 0.6667, 0.4865], ["Si", 0.0, 0.1667, 0.4865], ["C", 0.1667, 0.6667, 0.4727], ["C", 0.3333, 0.0, 0.4727], ["C", 0.1667, 0.1667, 0.4727], ["C", 0.3333, 0.5, 0.4727], ["C", 0.5, 0.8333, 0.4727], ["C", 0.5, 0.3333, 0.4727], ["C", 0.6667, 0.6667, 0.4727], ["C", 0.8333, 0.0, 0.4727], ["C", 0.6667, 0.1667, 0.4727], ["C", 0.8333, 0.5, 0.4727], ["C", 0.0, 0.8333, 0.4727], ["C", 0.0, 0.3333, 0.4727], ["Si", 0.1667, 0.6667, 0.4317], ["Si", 0.3333, 0.0, 0.4317], ["Si", 0.1667, 0.1667, 0.4317], ["Si", 0.3333, 0.5, 0.4317], ["Si", 0.5, 0.8333, 0.4317], ["Si", 0.5, 0.3333, 0.4317], ["Si", 0.6667, 0.6667, 0.4317], ["Si", 0.8333, 0.0, 0.4317], ["Si", 0.6667, 0.1667, 0.4317], ["Si", 0.8333, 0.5, 0.4317], ["Si", 0.0, 0.8333, 0.4317], ["Si", 0.0, 0.3333, 0.4317], ["C", 1.0, 0.5, 0.4181], ["C", 0.1667, 0.8333, 0.4181], ["C", 0.0, 0.0, 0.4181], ["C", 0.1667, 0.3333, 0.4181], ["C", 0.3333, 0.6667, 0.4181], ["C", 0.3333, 0.1667, 0.4181], ["C", 0.5, 0.5, 0.4181], ["C", 0.6667, 0.8333, 0.4181], ["C", 0.5, 1.0, 0.4181], ["C", 0.6667, 0.3333, 0.4181], ["C", 0.8333, 0.6667, 0.4181], ["C", 0.8333, 0.1667, 0.4181], ["Si", 1.0, 0.5, 0.3769], ["Si", 0.1667, 0.8333, 0.3769], ["Si", 0.0, 0.0, 0.3769], ["Si", 0.1667, 0.3333, 0.3769], ["Si", 0.3333, 0.6667, 0.3769], ["Si", 0.3333, 0.1667, 0.3769], ["Si", 0.5, 0.5, 0.3769], ["Si", 0.6667, 0.8333, 0.3769], ["Si", 0.5, 1.0, 0.3769], ["Si", 0.6667, 0.3333, 0.3769], ["Si", 0.8333, 0.6667, 0.3769], ["Si", 0.8333, 0.1667, 0.3769], ["C", 0.1667, 0.6667, 0.3632], ["C", 0.3333, 0.0, 0.3632], ["C", 0.1667, 0.1667, 0.3632], ["C", 0.3333, 0.5, 0.3632], ["C", 0.5, 0.8333, 0.3632], ["C", 0.5, 0.3333, 0.3632], ["C", 0.6667, 0.6667, 0.3632], ["C", 0.8333, 0.0, 0.3632], ["C", 0.6667, 0.1667, 0.3632], ["C", 0.8333, 0.5, 0.3632], ["C", 0.0, 0.8333, 0.3632], ["C", 0.0, 0.3333, 0.3632], ["H", 0.1667, 0.6667, 0.34], ["H", 0.3333, 0.0, 0.34], ["H", 0.1667, 0.1667, 0.34], ["H", 0.3333, 0.5, 0.34], ["H", 0.5, 0.8333, 0.34], ["H", 0.5, 0.3333, 0.34], ["H", 0.6667, 0.6667, 0.34], ["H", 0.8333, 0.0, 0.34], ["H", 0.6667, 0.1667, 0.34], ["H", 0.8333, 0.5, 0.34], ["H", 0.0, 0.8333, 0.34], ["H", 0.0, 0.3333, 0.34], ["Si", 0.9972, 0.5113, 0.9987], ["Si", 0.1641, 0.8322, 0.9999], ["Si", 0.9953, 0.0052, 0.0004], ["Si", 0.163, 0.3362, 0.0067], ["Si", 0.3252, 0.6726, 0.9992], ["Si", 0.3255, 0.1698, 0.9997], ["Si", 0.502, 0.5081, 0.9988], ["Si", 0.6635, 0.8333, 0.0025], ["Si", 0.4973, 0.001, 0.0006], ["Si", 0.6485, 0.3277, 0.9966], ["Si", 0.8283, 0.6697, 0.9991], ["Si", 0.8223, 0.1612, 0.9987], ["C", 0.1621, 0.6674, 0.0155], ["C", 0.3305, 0.0041, 0.0129], ["C", 0.1621, 0.169, 0.0151], ["C", 0.3318, 0.5046, 0.0119], ["C", 0.4953, 0.8333, 0.0141], ["C", 0.4921, 0.3366, 0.0128], ["C", 0.6641, 0.6673, 0.0152], ["C", 0.8297, 0.0023, 0.0144], ["C", 0.6628, 0.1705, 0.0132], ["C", 0.8229, 0.4973, 0.0112], ["C", 0.9968, 0.8365, 0.0126], ["C", 0.9935, 0.3348, 0.0107], ["Si", 0.166, 0.6672, 0.0552], ["Si", 0.3331, 0.0008, 0.0543], ["Si", 0.1663, 0.1666, 0.0559], ["Si", 0.3341, 0.5014, 0.0549], ["Si", 0.4986, 0.8333, 0.0549], ["Si", 0.4995, 0.3342, 0.0542], ["Si", 0.6667, 0.6663, 0.0553], ["Si", 0.8326, 0.0002, 0.0551], ["Si", 0.666, 0.1679, 0.0543], ["Si", 0.8309, 0.4994, 0.0535], ["Si", 0.9991, 0.8333, 0.0542], ["Si", 0.9981, 0.3335, 0.0546], ["C", 0.1667, 0.5, 0.0683], ["C", 0.3333, 0.8333, 0.0683], ["C", 0.1667, 1.0, 0.0683], ["C", 0.3333, 0.3333, 0.0683], ["C", 0.5, 0.6667, 0.0683], ["C", 0.5, 0.1667, 0.0683], ["C", 0.6667, 0.5, 0.0683], ["C", 0.8333, 0.8333, 0.0683], ["C", 0.6667, 1.0, 0.0683], ["C", 0.8333, 0.3333, 0.0683], ["C", 0.0, 0.6667, 0.0683], ["C", 0.0, 0.1667, 0.0683], ["Si", 0.1667, 0.5, 0.1095], ["Si", 0.3333, 0.8333, 0.1095], ["Si", 0.1667, 1.0, 0.1095], ["Si", 0.3333, 0.3333, 0.1095], ["Si", 0.5, 0.6667, 0.1095], ["Si", 0.5, 0.1667, 0.1095], ["Si", 0.6667, 0.5, 0.1095], ["Si", 0.8333, 0.8333, 0.1095], ["Si", 0.6667, 1.0, 0.1095], ["Si", 0.8333, 0.3333, 0.1095], ["Si", 0.0, 0.6667, 0.1095], ["Si", 0.0, 0.1667, 0.1095], ["C", 0.1667, 0.6667, 0.1232], ["C", 0.3333, 0.0, 0.1232], ["C", 0.1667, 0.1667, 0.1232], ["C", 0.3333, 0.5, 0.1232], ["C", 0.5, 0.8333, 0.1232], ["C", 0.5, 0.3333, 0.1232], ["C", 0.6667, 0.6667, 0.1232], ["C", 0.8333, 0.0, 0.1232], ["C", 0.6667, 0.1667, 0.1232], ["C", 0.8333, 0.5, 0.1232], ["C", 0.0, 0.8333, 0.1232], ["C", 0.0, 0.3333, 0.1232], ["Si", 0.1667, 0.6667, 0.1643], ["Si", 0.3333, 0.0, 0.1643], ["Si", 0.1667, 0.1667, 0.1643], ["Si", 0.3333, 0.5, 0.1643], ["Si", 0.5, 0.8333, 0.1643], ["Si", 0.5, 0.3333, 0.1643], ["Si", 0.6667, 0.6667, 0.1643], ["Si", 0.8333, 0.0, 0.1643], ["Si", 0.6667, 0.1667, 0.1643], ["Si", 0.8333, 0.5, 0.1643], ["Si", 0.0, 0.8333, 0.1643], ["Si", 0.0, 0.3333, 0.1643], ["C", 1.0, 0.5, 0.1778], ["C", 0.1667, 0.8333, 0.1778], ["C", 0.0, 0.0, 0.1778], ["C", 0.1667, 0.3333, 0.1778], ["C", 0.3333, 0.6667, 0.1778], ["C", 0.3333, 0.1667, 0.1778], ["C", 0.5, 0.5, 0.1778], ["C", 0.6667, 0.8333, 0.1778], ["C", 0.5, 1.0, 0.1778], ["C", 0.6667, 0.3333, 0.1778], ["C", 0.8333, 0.6667, 0.1778], ["C", 0.8333, 0.1667, 0.1778], ["Si", 1.0, 0.5, 0.219], ["Si", 0.1667, 0.8333, 0.219], ["Si", 0.0, 0.0, 0.219], ["Si", 0.1667, 0.3333, 0.219], ["Si", 0.3333, 0.6667, 0.219], ["Si", 0.3333, 0.1667, 0.219], ["Si", 0.5, 0.5, 0.219], ["Si", 0.6667, 0.8333, 0.219], ["Si", 0.5, 1.0, 0.219], ["Si", 0.6667, 0.3333, 0.219], ["Si", 0.8333, 0.6667, 0.219], ["Si", 0.8333, 0.1667, 0.219], ["C", 0.1667, 0.6667, 0.2327], ["C", 0.3333, 0.0, 0.2327], ["C", 0.1667, 0.1667, 0.2327], ["C", 0.3333, 0.5, 0.2327], ["C", 0.5, 0.8333, 0.2327], ["C", 0.5, 0.3333, 0.2327], ["C", 0.6667, 0.6667, 0.2327], ["C", 0.8333, 0.0, 0.2327], ["C", 0.6667, 0.1667, 0.2327], ["C", 0.8333, 0.5, 0.2327], ["C", 0.0, 0.8333, 0.2327], ["C", 0.0, 0.3333, 0.2327], ["H", 0.1667, 0.6667, 0.256], ["H", 0.3333, 0.0, 0.256], ["H", 0.1667, 0.1667, 0.256], ["H", 0.3333, 0.5, 0.256], ["H", 0.5, 0.8333, 0.256], ["H", 0.5, 0.3333, 0.256], ["H", 0.6667, 0.6667, 0.256], ["H", 0.8333, 0.0, 0.256], ["H", 0.6667, 0.1667, 0.256], ["H", 0.8333, 0.5, 0.256], ["H", 0.0, 0.8333, 0.256], ["H", 0.0, 0.3333, 0.256], ["O", 0.1877, 0.3711, 0.6277], ["O", 0.5302, 0.563, 0.7262], ["O", 0.3001, 0.0042, 0.7271], ["Si", 0.7857, 0.3934, 0.6509], ["O", 0.4897, 0.4902, 0.8645], ["O", 0.9719, 0.2572, 0.8995], ["O", 0.4985, 0.2859, 0.7285], ["Si", 0.5347, 0.2248, 0.929], ["O", 0.7267, 0.2302, 0.6628], ["Si", 0.9674, 0.172, 0.6652], ["O", 0.8124, 0.7473, 0.6838], ["O", 0.8085, 0.6768, 0.9636], ["Si", 0.6462, 0.8418, 0.8987], ["Si", 0.9298, 0.2511, 0.7564], ["O", 0.3084, 0.6756, 0.9644], ["O", 0.8262, 0.012, 0.8034], ["O", 0.7797, 0.9781, 0.8814], ["Si", 0.6721, 0.6898, 0.9506], ["O", 0.9235, 0.279, 0.7913], ["Si", 0.4705, 0.3345, 0.8726], ["O", 0.3066, 0.1538, 0.6294], ["O", 0.0851, 0.2595, 0.751], ["O", 0.3428, 0.5974, 0.8355], ["Si", 0.1509, 0.1248, 0.9442], ["O", 0.8631, 0.5976, 0.7273], ["Si", 0.6518, 0.0609, 0.9434], ["O", 0.2957, 0.1734, 0.9648], ["O", 0.6711, 0.8248, 0.9675], ["O", 0.6901, 0.8279, 0.6375], ["O", 0.1991, 0.7738, 0.917], ["O", 0.4221, 0.7502, 0.7353], ["Si", 0.165, 0.6636, 0.9456], ["O", 0.0171, 0.6764, 0.6792], ["Si", 0.2025, 0.2546, 0.7726], ["O", 0.2198, 0.1166, 0.7666], ["O", 0.8515, 0.0154, 0.6784], ["O", 0.2532, 0.4546, 0.8849], ["O", 0.6747, 0.807, 0.755], ["O", 0.1271, 0.183, 0.6661], ["O", 0.7453, 0.2053, 0.8674], ["O", 0.9336, 0.8971, 0.7754], ["O", 0.5068, 0.0179, 0.6362], ["O", 0.1257, 0.9377, 0.6686], ["O", 0.011, 0.5461, 0.9646], ["O", 0.5829, 0.3151, 0.8527], ["Si", 0.2343, 0.9383, 0.9104], ["Si", 0.953, 0.575, 0.8135], ["Si", 0.9545, 0.5418, 0.7463], ["O", 0.4373, 0.1685, 0.6756], ["O", 0.1551, 0.867, 0.7814], ["O", 0.7994, 0.1346, 0.9636], ["Si", 0.2613, 0.6348, 0.7464], ["O", 0.6279, 0.147, 0.8166], ["Si", 0.3299, 0.5076, 0.6425], ["O", 0.5934, 0.3015, 0.9622], ["O", 0.9408, 0.4609, 0.6325], ["O", 0.365, 0.3869, 0.7658], ["O", 0.1255, 0.6616, 0.7417], ["O", 0.3045, 0.2061, 0.8651], ["O", 0.3397, 0.6552, 0.6302], ["O", 0.7583, 0.4749, 0.6774], ["Si", 0.8107, 0.9452, 0.7703], ["Si", 0.2369, 0.0466, 0.8495], ["O", 0.3044, 0.5049, 0.6762], ["O", 0.9604, 0.1909, 0.8462], ["Si", 0.8606, 0.1537, 0.8748], ["O", 0.1388, 0.5168, 0.9259], ["O", 0.2871, 0.3138, 0.7111], ["O", 0.5264, 0.5424, 0.9634], ["O", 0.8237, 0.0785, 0.7497], ["Si", 0.5609, 0.7305, 0.728], ["O", 0.9112, 0.373, 0.7389], ["Si", 0.7019, 0.277, 0.8412], ["O", 0.472, 0.4998, 0.6314], ["Si", 0.9589, 0.1754, 0.812], ["O", 0.2141, 0.9345, 0.8752], ["O", 0.0103, 0.043, 0.9659], ["O", 0.1302, 0.2331, 0.8044], ["O", 0.1688, 0.8137, 0.9657], ["O", 0.2762, 0.6122, 0.7809], ["O", 0.5188, 0.3355, 0.9069], ["Si", 0.0507, 0.7816, 0.6518], ["O", 0.2108, 0.4958, 0.7266], ["O", 0.5148, 0.004, 0.9658], ["O", 0.8982, 0.7024, 0.6315], ["O", 0.1287, 0.0006, 0.9216], ["O", 0.0247, 0.3076, 0.6885], ["Si", 0.1613, 0.0752, 0.6488], ["O", 0.9317, 0.7155, 0.8175], ["Si", 0.442, 0.132, 0.7105], ["Si", 0.3946, 0.5703, 0.8668], ["O", 0.5043, 0.7327, 0.88], ["O", 0.666, 0.1918, 0.9232], ["O", 0.6102, 0.7984, 0.6955], ["O", 0.9001, 0.1769, 0.6331], ["O", 0.0942, 0.9861, 0.8281], ["Si", 0.8579, 0.6278, 0.6932], ["O", 0.3927, 0.0672, 0.9217], ["O", 0.841, 0.4313, 0.8316], ["O", 0.3621, 0.0606, 0.8283], ["O", 0.6051, 0.9248, 0.9227], ["O", 0.6878, 0.7325, 0.9167], ["Si", 0.427, 0.3908, 0.7327], ["O", 0.4323, 0.0442, 0.7752], ["O", 0.4087, 0.8508, 0.8141], ["O", 0.1718, 0.2774, 0.9321], ["O", 0.0193, 0.9973, 0.6273], ["O", 0.9143, 0.5362, 0.7798], ["O", 0.1214, 0.631, 0.8222], ["Si", 0.2748, 0.0035, 0.762], ["Si", 0.7409, 0.8448, 0.6725], ["Si", 0.026, 0.8701, 0.8009], ["O", 0.5458, 0.061, 0.7012], ["Si", 0.1331, 0.3808, 0.9107], ["O", 0.177, 0.8124, 0.6288], ["Si", 0.1954, 0.3912, 0.7003], ["Si", 0.4621, 0.0221, 0.8089], ["O", 0.6596, 0.3696, 0.628], ["Si", 0.2874, 0.677, 0.8134], ["Si", 0.554, 0.1132, 0.6667]]}, "structure_after_r2scan": {"lattice_angstrom": [[9.228, 5.328, 0.0], [-9.228, 5.328, 0.0], [0.0, 0.0, 45.982]], "sites_fractional": [["Si", 0.9907, 0.4898, 0.597], ["Si", 0.173, 0.8293, 0.5937], ["Si", 0.0066, 0.9993, 0.5928], ["Si", 0.1731, 0.3393, 0.5931], ["Si", 0.3364, 0.6661, 0.5954], ["Si", 0.3314, 0.1636, 0.5945], ["Si", 0.5011, 0.4988, 0.596], ["Si", 0.6754, 0.8296, 0.6013], ["Si", 0.5068, 0.0032, 0.5995], ["Si", 0.6666, 0.3373, 0.594], ["Si", 0.8492, 0.6725, 0.5966], ["Si", 0.8507, 0.1669, 0.5989], ["C", 0.165, 0.6583, 0.5826], ["C", 0.3405, 0.9996, 0.5827], ["C", 0.1693, 0.1695, 0.5806], ["C", 0.3404, 0.504, 0.5801], ["C", 0.5079, 0.8361, 0.5857], ["C", 0.4977, 0.3312, 0.5818], ["C", 0.6742, 0.6662, 0.5851], ["C", 0.8347, 0.9958, 0.5838], ["C", 0.6759, 0.1685, 0.5855], ["C", 0.8356, 0.502, 0.5814], ["C", 0.0084, 0.8344, 0.5803], ["C", 0.0024, 0.3328, 0.582], ["Si", 0.1654, 0.6638, 0.5414], ["Si", 0.3353, 1.0, 0.5414], ["Si", 0.1672, 0.1674, 0.5404], ["Si", 0.3346, 0.5008, 0.5404], ["Si", 0.5024, 0.8343, 0.5427], ["Si", 0.4989, 0.3331, 0.541], ["Si", 0.6682, 0.667, 0.5424], ["Si", 0.8321, 0.9987, 0.542], ["Si", 0.6687, 0.1663, 0.5425], ["Si", 0.8343, 0.5011, 0.541], ["Si", 0.001, 0.8329, 0.5404], ["Si", 0.9996, 0.3332, 0.5412], ["C", 0.1667, 0.5, 0.5276], ["C", 0.3333, 0.8333, 0.5276], ["C", 0.1667, 1.0, 0.5276], ["C", 0.3333, 0.3333, 0.5276], ["C", 0.5, 0.6667, 0.5276], ["C", 0.5, 0.1667, 0.5276], ["C", 0.6667, 0.5, 0.5276], ["C", 0.8333, 0.8333, 0.5276], ["C", 0.6667, 1.0, 0.5276], ["C", 0.8333, 0.3333, 0.5276], ["C", 0.0, 0.6667, 0.5276], ["C", 0.0, 0.1667, 0.5276], ["Si", 0.1667, 0.5, 0.4865], ["Si", 0.3333, 0.8333, 0.4865], ["Si", 0.1667, 1.0, 0.4865], ["Si", 0.3333, 0.3333, 0.4865], ["Si", 0.5, 0.6667, 0.4865], ["Si", 0.5, 0.1667, 0.4865], ["Si", 0.6667, 0.5, 0.4865], ["Si", 0.8333, 0.8333, 0.4865], ["Si", 0.6667, 1.0, 0.4865], ["Si", 0.8333, 0.3333, 0.4865], ["Si", 0.0, 0.6667, 0.4865], ["Si", 0.0, 0.1667, 0.4865], ["C", 0.1667, 0.6667, 0.4727], ["C", 0.3333, 0.0, 0.4727], ["C", 0.1667, 0.1667, 0.4727], ["C", 0.3333, 0.5, 0.4727], ["C", 0.5, 0.8333, 0.4727], ["C", 0.5, 0.3333, 0.4727], ["C", 0.6667, 0.6667, 0.4727], ["C", 0.8333, 0.0, 0.4727], ["C", 0.6667, 0.1667, 0.4727], ["C", 0.8333, 0.5, 0.4727], ["C", 0.0, 0.8333, 0.4727], ["C", 0.0, 0.3333, 0.4727], ["Si", 0.1667, 0.6667, 0.4317], ["Si", 0.3333, 0.0, 0.4317], ["Si", 0.1667, 0.1667, 0.4317], ["Si", 0.3333, 0.5, 0.4317], ["Si", 0.5, 0.8333, 0.4317], ["Si", 0.5, 0.3333, 0.4317], ["Si", 0.6667, 0.6667, 0.4317], ["Si", 0.8333, 0.0, 0.4317], ["Si", 0.6667, 0.1667, 0.4317], ["Si", 0.8333, 0.5, 0.4317], ["Si", 0.0, 0.8333, 0.4317], ["Si", 0.0, 0.3333, 0.4317], ["C", 1.0, 0.5, 0.4181], ["C", 0.1667, 0.8333, 0.4181], ["C", 0.0, 0.0, 0.4181], ["C", 0.1667, 0.3333, 0.4181], ["C", 0.3333, 0.6667, 0.4181], ["C", 0.3333, 0.1667, 0.4181], ["C", 0.5, 0.5, 0.4181], ["C", 0.6667, 0.8333, 0.4181], ["C", 0.5, 1.0, 0.4181], ["C", 0.6667, 0.3333, 0.4181], ["C", 0.8333, 0.6667, 0.4181], ["C", 0.8333, 0.1667, 0.4181], ["Si", 1.0, 0.5, 0.3769], ["Si", 0.1667, 0.8333, 0.3769], ["Si", 0.0, 0.0, 0.3769], ["Si", 0.1667, 0.3333, 0.3769], ["Si", 0.3333, 0.6667, 0.3769], ["Si", 0.3333, 0.1667, 0.3769], ["Si", 0.5, 0.5, 0.3769], ["Si", 0.6667, 0.8333, 0.3769], ["Si", 0.5, 1.0, 0.3769], ["Si", 0.6667, 0.3333, 0.3769], ["Si", 0.8333, 0.6667, 0.3769], ["Si", 0.8333, 0.1667, 0.3769], ["C", 0.1667, 0.6667, 0.3632], ["C", 0.3333, 0.0, 0.3632], ["C", 0.1667, 0.1667, 0.3632], ["C", 0.3333, 0.5, 0.3632], ["C", 0.5, 0.8333, 0.3632], ["C", 0.5, 0.3333, 0.3632], ["C", 0.6667, 0.6667, 0.3632], ["C", 0.8333, 0.0, 0.3632], ["C", 0.6667, 0.1667, 0.3632], ["C", 0.8333, 0.5, 0.3632], ["C", 0.0, 0.8333, 0.3632], ["C", 0.0, 0.3333, 0.3632], ["H", 0.1667, 0.6667, 0.34], ["H", 0.3333, 0.0, 0.34], ["H", 0.1667, 0.1667, 0.34], ["H", 0.3333, 0.5, 0.34], ["H", 0.5, 0.8333, 0.34], ["H", 0.5, 0.3333, 0.34], ["H", 0.6667, 0.6667, 0.34], ["H", 0.8333, 0.0, 0.34], ["H", 0.6667, 0.1667, 0.34], ["H", 0.8333, 0.5, 0.34], ["H", 0.0, 0.8333, 0.34], ["H", 0.0, 0.3333, 0.34], ["Si", 0.9968, 0.5074, 0.9988], ["Si", 0.1641, 0.829, 0.9998], ["Si", 0.9951, 0.0008, 0.0005], ["Si", 0.1631, 0.333, 0.0061], ["Si", 0.3247, 0.6685, 0.9993], ["Si", 0.3262, 0.1655, 0.0], ["Si", 0.5018, 0.5044, 0.999], ["Si", 0.6632, 0.8301, 0.0024], ["Si", 0.4985, 0.9975, 0.0002], ["Si", 0.6491, 0.3242, 0.9967], ["Si", 0.8292, 0.6666, 0.9996], ["Si", 0.8233, 0.1585, 0.9987], ["C", 0.1618, 0.6645, 0.0155], ["C", 0.3315, 0.0006, 0.0128], ["C", 0.1621, 0.1663, 0.015], ["C", 0.3316, 0.5015, 0.0121], ["C", 0.4951, 0.83, 0.014], ["C", 0.4927, 0.3335, 0.0128], ["C", 0.6643, 0.6649, 0.0154], ["C", 0.8297, 0.9994, 0.0143], ["C", 0.6631, 0.1674, 0.0131], ["C", 0.8232, 0.4943, 0.0113], ["C", 0.9975, 0.8338, 0.0129], ["C", 0.9936, 0.3321, 0.0108], ["Si", 0.1659, 0.6667, 0.0551], ["Si", 0.3335, 0.0, 0.0542], ["Si", 0.1663, 0.1663, 0.0558], ["Si", 0.3339, 0.5007, 0.0548], ["Si", 0.4984, 0.8326, 0.0547], ["Si", 0.4996, 0.3336, 0.0542], ["Si", 0.6666, 0.6658, 0.0553], ["Si", 0.8324, 0.9996, 0.0549], ["Si", 0.666, 0.1671, 0.0541], ["Si", 0.8308, 0.4986, 0.0535], ["Si", 0.9991, 0.8328, 0.0542], ["Si", 0.9983, 0.333, 0.0546], ["C", 0.1667, 0.5, 0.0683], ["C", 0.3333, 0.8333, 0.0683], ["C", 0.1667, 1.0, 0.0683], ["C", 0.3333, 0.3333, 0.0683], ["C", 0.5, 0.6667, 0.0683], ["C", 0.5, 0.1667, 0.0683], ["C", 0.6667, 0.5, 0.0683], ["C", 0.8333, 0.8333, 0.0683], ["C", 0.6667, 1.0, 0.0683], ["C", 0.8333, 0.3333, 0.0683], ["C", 0.0, 0.6667, 0.0683], ["C", 0.0, 0.1667, 0.0683], ["Si", 0.1667, 0.5, 0.1095], ["Si", 0.3333, 0.8333, 0.1095], ["Si", 0.1667, 1.0, 0.1095], ["Si", 0.3333, 0.3333, 0.1095], ["Si", 0.5, 0.6667, 0.1095], ["Si", 0.5, 0.1667, 0.1095], ["Si", 0.6667, 0.5, 0.1095], ["Si", 0.8333, 0.8333, 0.1095], ["Si", 0.6667, 1.0, 0.1095], ["Si", 0.8333, 0.3333, 0.1095], ["Si", 0.0, 0.6667, 0.1095], ["Si", 0.0, 0.1667, 0.1095], ["C", 0.1667, 0.6667, 0.1232], ["C", 0.3333, 0.0, 0.1232], ["C", 0.1667, 0.1667, 0.1232], ["C", 0.3333, 0.5, 0.1232], ["C", 0.5, 0.8333, 0.1232], ["C", 0.5, 0.3333, 0.1232], ["C", 0.6667, 0.6667, 0.1232], ["C", 0.8333, 0.0, 0.1232], ["C", 0.6667, 0.1667, 0.1232], ["C", 0.8333, 0.5, 0.1232], ["C", 0.0, 0.8333, 0.1232], ["C", 0.0, 0.3333, 0.1232], ["Si", 0.1667, 0.6667, 0.1643], ["Si", 0.3333, 0.0, 0.1643], ["Si", 0.1667, 0.1667, 0.1643], ["Si", 0.3333, 0.5, 0.1643], ["Si", 0.5, 0.8333, 0.1643], ["Si", 0.5, 0.3333, 0.1643], ["Si", 0.6667, 0.6667, 0.1643], ["Si", 0.8333, 0.0, 0.1643], ["Si", 0.6667, 0.1667, 0.1643], ["Si", 0.8333, 0.5, 0.1643], ["Si", 0.0, 0.8333, 0.1643], ["Si", 0.0, 0.3333, 0.1643], ["C", 1.0, 0.5, 0.1778], ["C", 0.1667, 0.8333, 0.1778], ["C", 0.0, 0.0, 0.1778], ["C", 0.1667, 0.3333, 0.1778], ["C", 0.3333, 0.6667, 0.1778], ["C", 0.3333, 0.1667, 0.1778], ["C", 0.5, 0.5, 0.1778], ["C", 0.6667, 0.8333, 0.1778], ["C", 0.5, 1.0, 0.1778], ["C", 0.6667, 0.3333, 0.1778], ["C", 0.8333, 0.6667, 0.1778], ["C", 0.8333, 0.1667, 0.1778], ["Si", 1.0, 0.5, 0.219], ["Si", 0.1667, 0.8333, 0.219], ["Si", 0.0, 0.0, 0.219], ["Si", 0.1667, 0.3333, 0.219], ["Si", 0.3333, 0.6667, 0.219], ["Si", 0.3333, 0.1667, 0.219], ["Si", 0.5, 0.5, 0.219], ["Si", 0.6667, 0.8333, 0.219], ["Si", 0.5, 1.0, 0.219], ["Si", 0.6667, 0.3333, 0.219], ["Si", 0.8333, 0.6667, 0.219], ["Si", 0.8333, 0.1667, 0.219], ["C", 0.1667, 0.6667, 0.2327], ["C", 0.3333, 0.0, 0.2327], ["C", 0.1667, 0.1667, 0.2327], ["C", 0.3333, 0.5, 0.2327], ["C", 0.5, 0.8333, 0.2327], ["C", 0.5, 0.3333, 0.2327], ["C", 0.6667, 0.6667, 0.2327], ["C", 0.8333, 0.0, 0.2327], ["C", 0.6667, 0.1667, 0.2327], ["C", 0.8333, 0.5, 0.2327], ["C", 0.0, 0.8333, 0.2327], ["C", 0.0, 0.3333, 0.2327], ["H", 0.1667, 0.6667, 0.256], ["H", 0.3333, 0.0, 0.256], ["H", 0.1667, 0.1667, 0.256], ["H", 0.3333, 0.5, 0.256], ["H", 0.5, 0.8333, 0.256], ["H", 0.5, 0.3333, 0.256], ["H", 0.6667, 0.6667, 0.256], ["H", 0.8333, 0.0, 0.256], ["H", 0.6667, 0.1667, 0.256], ["H", 0.8333, 0.5, 0.256], ["H", 0.0, 0.8333, 0.256], ["H", 0.0, 0.3333, 0.256], ["O", 0.1888, 0.3672, 0.628], ["O", 0.5417, 0.5451, 0.7254], ["O", 0.3051, 0.9835, 0.7273], ["Si", 0.7855, 0.3858, 0.6508], ["O", 0.4994, 0.4765, 0.8635], ["O", 0.9857, 0.2453, 0.899], ["O", 0.5044, 0.266, 0.7287], ["Si", 0.5347, 0.215, 0.9292], ["O", 0.727, 0.2225, 0.6625], ["Si", 0.9683, 0.1648, 0.6653], ["O", 0.8228, 0.741, 0.6842], ["O", 0.81, 0.672, 0.9642], ["Si", 0.6555, 0.8329, 0.8986], ["Si", 0.9385, 0.2301, 0.7564], ["O", 0.3061, 0.6674, 0.9645], ["O", 0.8386, 0.9943, 0.8033], ["O", 0.7943, 0.9637, 0.8815], ["Si", 0.6733, 0.6833, 0.9512], ["O", 0.9358, 0.2607, 0.7912], ["Si", 0.4745, 0.3188, 0.8721], ["O", 0.3079, 0.1494, 0.6296], ["O", 0.0887, 0.2266, 0.7507], ["O", 0.3437, 0.575, 0.8367], ["Si", 0.153, 0.1176, 0.9448], ["O", 0.8731, 0.5808, 0.7272], ["Si", 0.6568, 0.0557, 0.9429], ["O", 0.2967, 0.1618, 0.9651], ["O", 0.6714, 0.8191, 0.9674], ["O", 0.6932, 0.821, 0.6377], ["O", 0.1955, 0.7643, 0.9171], ["O", 0.4279, 0.7258, 0.7357], ["Si", 0.1631, 0.6547, 0.9455], ["O", 0.023, 0.6686, 0.6785], ["Si", 0.2128, 0.2343, 0.7725], ["O", 0.2383, 0.1004, 0.7684], ["O", 0.8549, 0.0064, 0.6781], ["O", 0.272, 0.4466, 0.8882], ["O", 0.6822, 0.7875, 0.7551], ["O", 0.1301, 0.1785, 0.6663], ["O", 0.7574, 0.1872, 0.8672], ["O", 0.9421, 0.8783, 0.7746], ["O", 0.5093, 0.0093, 0.6358], ["O", 0.1241, 0.9314, 0.6692], ["O", 0.0098, 0.54, 0.9645], ["O", 0.5876, 0.2908, 0.8543], ["Si", 0.2358, 0.9305, 0.9105], ["Si", 0.9563, 0.5537, 0.8134], ["Si", 0.9628, 0.5217, 0.746], ["O", 0.4364, 0.151, 0.6759], ["O", 0.16, 0.8441, 0.7811], ["O", 0.8029, 0.1321, 0.9635], ["Si", 0.2676, 0.6109, 0.747], ["O", 0.6313, 0.1236, 0.8174], ["Si", 0.3306, 0.5033, 0.6429], ["O", 0.5936, 0.2934, 0.9622], ["O", 0.9395, 0.4544, 0.6322], ["O", 0.3717, 0.37, 0.7647], ["O", 0.1338, 0.6393, 0.7408], ["O", 0.3095, 0.1938, 0.863], ["O", 0.3373, 0.6496, 0.6307], ["O", 0.7625, 0.468, 0.6775], ["Si", 0.8188, 0.9266, 0.7701], ["Si", 0.2419, 0.0317, 0.8486], ["O", 0.308, 0.495, 0.6768], ["O", 0.9739, 0.1728, 0.8461], ["Si", 0.8749, 0.1392, 0.8745], ["O", 0.1359, 0.5073, 0.9256], ["O", 0.2967, 0.2972, 0.7098], ["O", 0.5272, 0.5367, 0.9636], ["O", 0.8266, 0.0583, 0.7498], ["Si", 0.5687, 0.7111, 0.7281], ["O", 0.9203, 0.3528, 0.7391], ["Si", 0.7064, 0.2552, 0.8416], ["O", 0.4731, 0.498, 0.6313], ["Si", 0.972, 0.1574, 0.8119], ["O", 0.2185, 0.9245, 0.8753], ["O", 0.0107, 0.0312, 0.9657], ["O", 0.1437, 0.2182, 0.8044], ["O", 0.1682, 0.8082, 0.9657], ["O", 0.2799, 0.5917, 0.7817], ["O", 0.5133, 0.3211, 0.907], ["Si", 0.0504, 0.7766, 0.6518], ["O", 0.2184, 0.4679, 0.7285], ["O", 0.5205, 0.9967, 0.9654], ["O", 0.8989, 0.6971, 0.6314], ["O", 0.135, 0.0008, 0.9207], ["O", 0.0279, 0.2985, 0.6891], ["Si", 0.1635, 0.0693, 0.6492], ["O", 0.936, 0.695, 0.817], ["Si", 0.4451, 0.1123, 0.7107], ["Si", 0.4053, 0.557, 0.8676], ["O", 0.5149, 0.7222, 0.8796], ["O", 0.6678, 0.1859, 0.9229], ["O", 0.6165, 0.7832, 0.6959], ["O", 0.9019, 0.1724, 0.6333], ["O", 0.0987, 0.9668, 0.8274], ["Si", 0.8661, 0.6188, 0.6936], ["O", 0.3952, 0.0543, 0.9222], ["O", 0.8412, 0.4094, 0.8308], ["O", 0.3657, 0.0399, 0.8278], ["O", 0.6171, 0.9232, 0.9214], ["O", 0.6921, 0.7227, 0.9173], ["Si", 0.4348, 0.3732, 0.732], ["O", 0.4393, 0.0148, 0.7752], ["O", 0.4111, 0.8275, 0.8156], ["O", 0.1745, 0.2744, 0.9354], ["O", 0.0221, 0.9939, 0.6276], ["O", 0.9227, 0.5174, 0.7794], ["O", 0.123, 0.6072, 0.8229], ["Si", 0.2834, 0.9809, 0.7624], ["Si", 0.7464, 0.8349, 0.6725], ["Si", 0.0317, 0.8493, 0.8004], ["O", 0.5504, 0.0448, 0.7004], ["Si", 0.1409, 0.3737, 0.9118], ["O", 0.1776, 0.8122, 0.6288], ["Si", 0.201, 0.373, 0.7001], ["Si", 0.4664, 0.9982, 0.8095], ["O", 0.6588, 0.3636, 0.6284], ["Si", 0.2893, 0.6543, 0.8143], ["Si", 0.5561, 0.1011, 0.6664]]}, "definitions": "The barrier for holes is the channel's valence edge less the insulator's, and that for electrons is the insulator's conduction edge less the channel's. By our own rule, the glass's valence edge passes over one filled level for every 20 anions, which in oxides usually puts it 0.2 to 0.7 eV under the highest, and with nitrogen can put it further. Its conduction edge passes over up to as many empty levels that are spread over fewer than ten atoms.", "notes_on_the_results": {"known_limit": "Against 12 measured cases on GaN and SiC, ten of this method's conduction edges were within about 0.8 eV, as often high as low. MgO's was about 3 eV too low, and that of an oxide of Al and Ti 1.5 eV too high. So a change in the barrier for electrons between insulators was no better than predicting none. "}, "run_times": ["r²SCAN and HSE06 on the channel's crystal (8 atoms): 8 s on 16 vCPUs (Intel Xeon).", "melt, quench and vibrations of the glass with PET-MAD, 6 runs (117 atoms): 2,438 to 2,602 s each on 4 vCPUs (AMD EPYC).", "r²SCAN relaxation of the glass in the DFT code, 6 runs (117 atoms): 114 to 294 s each on 16 vCPUs (AMD EPYC, Intel Xeon).", "levels of the glass in the DFT code, once with HSE06 and twice with dielectric-dependent PBE0, 6 runs (117 atoms): 205 to 374 s each on 16 vCPUs (AMD EPYC, Intel Xeon).", "melt and quench of the insulator on the channel with PET-MAD, 10 runs (288 atoms): 740 to 2,058 s each on 16 vCPUs (AMD EPYC, Intel Xeon).", "r²SCAN relaxation of the stack in the DFT code, 10 runs (384 atoms): 130 to 495 s each on 16 vCPUs (AMD EPYC, Intel Xeon)."]}